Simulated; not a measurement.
{"formula": "Cu2ZnSnS4", "space_group": "Pmn2_1", "property": "point defect", "of": {"defect": "Zn on Sn's site"}, "method": {"name": "r²SCAN supercell at one k-point, searched from several starting structures in PBEsol, corrected for its size, and set against HSE06's band edges", "program": "VASP 6.6.1, with our DFT code for the band edges and the permittivity, and pydefect 0.10.1 for the correction", "known_error": "This sort of defect wasn't checked systematically, but donors' levels deeper than 0.1 eV were 0.4 eV from measured ones on average, and anion vacancies' 0.6 eV; formation energies were 0.5 eV off for Schottky and Frenkel pairs, nearly all in halides, and a like calculation of neutral oxygen vacancies was 0.8 eV off."}, "notes": ["The remaining notes are on the crystal's structure and ground state.", "A real form can lie above another if it is made at high pressure or temperature. DFT can also misrank two forms, as r²SCAN puts rutile above anatase, and hcp Co above bcc.", "r²SCAN puts Cu's and Ag's filled d levels too high, so such a compound's gap is typically 0.6 to 1.1 eV too narrow, and can close."], "caution": "Some of these results are doubtful; see the notes after them.", "structure": {"cell": {"a": 7.607, "b": 6.615, "c": 6.304}, "sites": [["Cu", "4b", 0.2508, 0.1683, 0], ["Zn", "2a", 0, 0.3341, 0.4953], ["Sn", "2a", 0, 0.664, 0.9957], ["S", "2a", 0, 0.3177, 0.867], ["S", "2a", 0, 0.671, 0.383], ["S", "4b", 0.2432, 0.1554, 0.3628]], "relaxed_in": "r²SCAN", "starting_structure": "a calculated one from the Materials Project"}, "values": {"host_band_gap_eV": 1.22, "stable_charges": [0, -1, -2], "transition_levels": [{"charges": "0/-1", "above_valence_band_eV": 0.09, "below_conduction_band_eV": 1.13, "kind": "probably a shallow acceptor"}, {"charges": "-1/-2", "above_valence_band_eV": 0.4, "below_conduction_band_eV": 0.82}], "formation_energy_with_fermi_level_at_valence_band_top_eV": {"0": 2.14, "-1": 2.23, "-2": 2.63}, "formation_energy_with_fermi_level_in_mid_gap_eV": 1.41, "growth_for_these_energies": {"favours_the_defect": "most", "chemical_potentials_from_elements_at_0_K_eV": {"Zn": -1.46, "Sn": -0.47}, "in_equilibrium_with": ["the phases into which the crystal would decompose, in its place", "solid ZnS from the Materials Project", "solid Cu₃SnS₄ from Alexandria"]}, "unpaired_electrons": {"0": 0, "-1": 1, "-2": 0}}, "ground_state": {"method": "r²SCAN", "program": "our DFT code", "energy_above_hull_meV_per_atom": 10, "magnetic_order": "none"}, "notes_on_the_results": {"notes": ["Charges from +2 to −2 were calculated, in a supercell of 64 atoms whose images lie 11.9 Å apart. There, at one mean-value k-point, away from Γ, VASP relaxed twelve defect structures with PBEsol, and then, with r²SCAN, the best at each charge that the defect held. A relaxation stops, often at its first step in the second functional, once it is predicted to gain under 4 meV more in the first or 8 meV in the second, and that gain is counted. One that runs out of steps may have up to 50 meV left. The size correction (after Kumagai and Oba) uses a static permittivity of 9.9 to 11.2 by axis, from our DFT code's perturbation theory with r²SCAN. That functional gives this crystal a direct gap of only 0.39 eV, so the permittivity is a rough one, from a coarse k-mesh that avoids the points of high symmetry.", "Aligned by the mean electrostatic potential, HSE06's valence-band top lies 0.68 eV below r²SCAN's, and its conduction-band bottom 0.13 eV above r²SCAN's, whose gap is 0.41 eV with the supercell's settings. These values leave out spin–orbit coupling, which hardly changes the ground state's gap. Unless it is said below, a deep level stays put while those edges move, so its depth changes by that edge's shift.", "At a charge of 0 and −1 the hole has a wide orbital made of the band's own states, so that hole's energy is counted from the valence-band top, and moves with it from r²SCAN to HSE06.", "At a charge of −2, it has 4 S at 2.34 Å, where Sn had 4 S at 2.44 Å. At a charge of −1, with one unpaired electron, it has 4 S at 2.34 Å, where Sn had 4 S at 2.44 Å. At a charge of 0, it has 4 S at 2.34 Å, where Sn had 4 S at 2.44 Å.", "These energies put the crystal 10 meV per atom above its competing phases of other formulas, which is within the functional's error, so it is taken as level with them, which narrows the chemical potentials' range or fixes them.", "The following capture's numbers are only for information, and aren't settled, since a carrier has a wide orbital, which so small a cell confines. At a charge of −1 the defect can capture an electron from the conduction-band bottom, which frees 0.82 eV. The atoms then move, by 0.4 amu^½ Å in mass-weighted distance, and give 0.04 eV to phonons, so the emission peaks at 0.78 eV. Of that relaxation, 0.03 eV is the correction for the cell's size, mostly for the ions' polarisation beyond it. The motion and its forces are only those within the cell. They relax too little within the cell for the phonons' energy to be told from noise, but by a classical estimate the band is 0.11 eV wide at half its height at 300 K. The two states' parabolas cross 3.5 eV up, which is the classical barrier to capture without light. Any error in HSE06's gap passes into these energies.", "The level (0/−1) is probably shallow, since nearly all of its depth is the correction for the cell's size. Only the nearest neighbours are listed, so longer bonds may be left out.", "The remaining notes are on the crystal's structure and ground state.", "Another structure of this formula, a measured one (COD 4328658) in space group I-4, lies 8 meV per atom below the crystal."]}, "run_times": {"this_property": ["Our DFT code, r²SCAN single point (16 atoms, 36 k-points): 27 s on 4 vCPUs (Intel Xeon).", "Our DFT code, HSE06 single point (16 atoms, 54 k-points): 2.9 min on 16 vCPUs (AMD EPYC).", "Our DFT code, r²SCAN single point with band energies (16 atoms, 64 k-points, bands at 4 k-points): 48 s on 4 vCPUs (Intel Xeon).", "Our DFT code, r²SCAN DFPT permittivity and Born charges with their ground state (16 atoms, 36 k-points): 5.3 min on 16 vCPUs (AMD EPYC).", "Our DFT code, r²SCAN DFPT Γ-point phonons with their ground state (16 atoms, 36 k-points): 75 min on 16 vCPUs (AMD EPYC).", "pydefect, finite-size charge corrections, 12 runs: 2 to 3 s each on 4 vCPUs, summing to 30 s.", "Its runs, timed or not, include those on the perfect crystal, and any on an element, but not those behind its hull of competing phases."]}}